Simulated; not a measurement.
{"formula": "MgGeAs2", "space_group": "I-42d", "property": "shifts of the vibrations at Γ with pressure", "method": {"name": "harmonic modes at Γ, from force constants by perturbation theory in r²SCAN, in cells with 2% less and more volume, with the shape and atoms relaxed", "program": "The DFT code, with our own scripts for the modes and their slopes", "known_error": "In our tests on 14 insulators without moments, half of 62 measured slopes, all under 10 cm⁻¹ per GPa, were met within 0.4, and nine in ten within 1.1."}, "notes": ["A Grüneisen parameter is −d ln ν/d ln V, and a slope is that times the frequency over the bulk modulus, both at zero pressure and 0 K.", "In our tests, two codes' Grüneisen parameters differed by up to 0.15 for lines above 170 cm⁻¹, and mostly by up to 0.4 for those from 90 to 150, and none under 90 was compared. For a line near 90 cm⁻¹ that pressure softens fast, they were −5.9 and −4.4.", "Polar modes are taken at their transverse frequencies.", "The remaining notes are on the crystal's structure and ground state.", "The gap in r²SCAN is typically 20 to 30% too narrow, by our tests."], "values": {"highest_mode_slope_cm-1_per_GPa": 7.1, "highest_mode_gruneisen_parameter": 1.44, "least_gruneisen_parameter_of_modes_from_50_cm-1": -1.7, "modes": [{"frequency_cm-1": 77, "symmetry": "E", "allowed_in": "Raman and infrared", "gruneisen_parameter": -1.7, "slope_cm-1_per_GPa": -2.2, "kinetic_energy_and_motion": "As 68%, Mg 17%"}, {"frequency_cm-1": 107, "symmetry": "B2", "allowed_in": "Raman and infrared", "gruneisen_parameter": -0.4, "slope_cm-1_per_GPa": -0.7, "kinetic_energy_and_motion": "As 52%, Ge 26%, Mg 22%"}, {"frequency_cm-1": 110, "symmetry": "E", "allowed_in": "Raman and infrared", "gruneisen_parameter": -0.2, "slope_cm-1_per_GPa": -0.4, "kinetic_energy_and_motion": "As 60%, Ge 34%"}, {"frequency_cm-1": 119, "symmetry": "B1", "allowed_in": "Raman", "gruneisen_parameter": -0.3, "slope_cm-1_per_GPa": -0.5, "kinetic_energy_and_motion": "As 48%, Ge 28%, Mg 24%"}, {"frequency_cm-1": 171, "symmetry": "A2", "allowed_in": "neither Raman nor infrared", "gruneisen_parameter": 0.92, "slope_cm-1_per_GPa": 2.6, "kinetic_energy_and_motion": "As 100%"}, {"frequency_cm-1": 190, "symmetry": "A1", "allowed_in": "Raman", "gruneisen_parameter": 1.2, "slope_cm-1_per_GPa": 3.8, "kinetic_energy_and_motion": "As 100%"}, {"frequency_cm-1": 202, "symmetry": "A2", "allowed_in": "neither Raman nor infrared", "gruneisen_parameter": 1.35, "slope_cm-1_per_GPa": 4.6, "kinetic_energy_and_motion": "As 100%; stretches Ge–As"}, {"frequency_cm-1": 239, "symmetry": "E", "allowed_in": "Raman and infrared", "gruneisen_parameter": 1.17, "slope_cm-1_per_GPa": 4.7, "kinetic_energy_and_motion": "Ge 62%, Mg 27%; stretches Ge–As"}, {"frequency_cm-1": 247, "symmetry": "B1", "allowed_in": "Raman", "gruneisen_parameter": 1.12, "slope_cm-1_per_GPa": 4.7, "kinetic_energy_and_motion": "Ge 72%, As 23%; stretches Ge–As"}, {"frequency_cm-1": 259, "symmetry": "E", "allowed_in": "Raman and infrared", "gruneisen_parameter": 1.56, "slope_cm-1_per_GPa": 6.8, "kinetic_energy_and_motion": "Ge 48%, As 46%; stretches Ge–As"}, {"frequency_cm-1": 259, "symmetry": "B2", "allowed_in": "Raman and infrared", "gruneisen_parameter": 1.41, "slope_cm-1_per_GPa": 6.2, "kinetic_energy_and_motion": "As 57%, Ge 43%; stretches Ge–As"}, {"frequency_cm-1": 277, "symmetry": "B2", "allowed_in": "Raman and infrared", "gruneisen_parameter": 1.26, "slope_cm-1_per_GPa": 5.9, "kinetic_energy_and_motion": "Mg 68%, As 31%"}, {"frequency_cm-1": 285, "symmetry": "E", "allowed_in": "Raman and infrared", "gruneisen_parameter": 1.78, "slope_cm-1_per_GPa": 8.6, "kinetic_energy_and_motion": "Mg 70%, As 26%"}, {"frequency_cm-1": 289, "symmetry": "B1", "allowed_in": "Raman", "gruneisen_parameter": 1.33, "slope_cm-1_per_GPa": 6.5, "kinetic_energy_and_motion": "Mg 71%, As 29%"}, {"frequency_cm-1": 293, "symmetry": "E", "allowed_in": "Raman and infrared", "gruneisen_parameter": 1.44, "slope_cm-1_per_GPa": 7.1, "kinetic_energy_and_motion": "Mg 63%, As 28%"}], "bulk_modulus_GPa": 59, "percent_change_of_axes_for_1_percent_of_volume": {"a": 0.28, "c": 0.43}}, "structure": {"cell": {"a": 5.962, "c": 11.097}, "sites": [["Mg", "4a", 0, 0, 0], ["Ge", "4b", 0, 0, 0.5], ["As", "8d", 0.2752, 0.25, 0.125]], "relaxed_in": "r²SCAN", "starting_structure": "a calculated one from the Materials Project"}, "ground_state": {"method": "r²SCAN", "program": "dft", "energy_above_hull_meV_per_atom": 8, "magnetic_order": "none"}, "notes_on_the_results": {"notes": ["A separate calculation of its harmonic spectrum, by frozen waves, found no imaginary mode at its own wavevectors."]}, "run_times": {"this_property": ["r²SCAN relaxation in a fixed cell, 7 runs (8 atoms, 200 k-points): from 8 s (1 step) to 17 s (3 steps) on 4 vCPUs (AMD EPYC), summing to 74 s.", "r²SCAN DFPT Γ-point phonons with their ground state, 3 runs (8 atoms, 147 k-points): 23 to 25 s each on 16 vCPUs, summing to 71 s.", "Together these used 24 vCPU-minutes."]}}